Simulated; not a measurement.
{"formula": "TmRu2", "space_group": "P6_3/mmc", "property": "optical response and colour of a metal", "method": {"name": "r²SCAN", "program": "our DFT code", "known_error": "In our tests on 21 metals, its reflectance near 633 nm missed the measured one by 4 percentage points in the median, but by 19 to 28 in copper, TiN and AuAl₂, and in an earlier test by 38 in VN."}, "notes": ["The spectrum is that of independent particles, without local fields or spin–orbit coupling. The free electrons' damping isn't calculated, but taken as 0.1 eV. The transitions between bands are smeared by 0.1 eV, and their lifetimes, which would smooth peaks and dips, are left out.", "A reflectance is a flat surface's at normal incidence, and the colour is that of its mirror reflection in daylight. They and ε are means over polarisations. The film is free-standing and has that mean ε, and the sunlight is AM1.5G. The sphere is far smaller than the wavelength, and a value for a range is a mean over photon energy.", "These are the figures of the magnetic order that is given, and can change much with that order. The plasma energy and colour can be far off if the moments are false. The 4f electrons of Tm are held in the core, so every transition from or to them is missing.", "The lowest plasmon is taken as the first energy at which ε₁ rises through zero with an ε₂ under 2, or under 5 if that zero is sharp. The strongest peak of energy loss can lie far higher. Over 8 eV ε₁ often grazes zero, so the plasmon can be many eV wide, and another zero could have counted. Its energy hasn't been tested against measurement.", "The remaining notes are on the crystal's structure and ground state.", "Tm is calculated as trivalent, with its 4f electrons held in the core, so their moment and levels are left out. Its PAW file is pslibrary's, regenerated with an added f projector that was set by agreement with VASP."], "caution": "The crystal's structure or ground state is in some doubt; see the notes after the results.", "structure": {"cell": {"a": 5.182, "c": 8.835}, "sites": [["Tm", "4f", "1/3", "2/3", 0.0676], ["Ru", "2a", 0, 0, 0], ["Ru", "6h", 0.8289, 0.6578, 0.25]], "relaxed_in": "r²SCAN", "starting_structure": "a calculated one from the Materials Project"}, "values": {"unscreened_plasma_energy_of_free_electrons_eV": 4.01, "least_unscreened_plasma_energy_over_polarisations_eV": 3.75, "polarisation_of_plasmon_and_onset": "along c", "interband_onset_eV": null, "reflectance_percent": {"450 nm": 60, "550 nm": 65, "633 nm": 66, "650 nm": 66}, "permittivity_at_633_nm": {"ε1": -7.4, "ε2": 36}, "interband_ε2": {"0.5 eV": 67, "0.75 eV": 63, "1 eV": 49, "1.25 eV": 43, "1.5 eV": 43, "2 eV": 35, "3 eV": 20, "5 eV": 7.4}, "plasmonic_quality_−ε1/ε2_at_633_nm": 0.2, "colour_CIELAB": {"L*": 84, "a*": 0, "b*": 3, "C*": 3}, "sunlight_absorbed_by_an_opaque_piece_percent": 35, "daylight_through_a_10_nm_film_percent": 14, "absorption_of_a_small_sphere_in_water_um2_per_um3": {"400 to 700 nm": 10, "700 to 1350 nm": 3.3}, "mean_interband_ε2_from_800_to_2500_nm": 53}, "ground_state": {"method": "r²SCAN", "program": "our DFT code", "energy_above_hull_meV_per_atom": 0, "magnetic_order_without_4f_moments": "ferromagnetic", "kind_of_order_is_decided_in_this_method": false}, "notes_on_the_results": {"notes": ["The free electrons' plasma energy is 4.01 eV (3.7 across c and 4.5 along c). The plasmon is given for light polarised along c, where the crystal conducts best. That polarisation's ε₁ first rises through zero at 1.01 eV, but with an ε₂ of 39 that is too damped to count as a plasmon. The lowest zero that is sharp, or has little loss, is the plasmon at 10.53 eV.", "For light polarised along c, the ε₂ of the transitions between bands is already over 1 at 0.3 eV, the lowest energy that is looked at, so no onset is given. A clear window, in which it stays under 1 just above the plasmon, is looked for only where the plasmon lies under 5 eV.", "At 633 nm, depending on the polarisation, it reflects 68% across c and 63% along c, a contrast of 5 points.", "The absorption of a small sphere of it in water has no strong, clear peak between 0.5 and 5 eV, but rises to 69 μm² per μm³ by 5 eV. The sphere's plasmon needs ε₁ near −3.5 and a small ε₂.", "From 1.47 eV to 1.85 eV, ε₁ is negative for one polarisation and positive for another. But to count as hyperbolic it has to be larger in size than ε₂ in both, and no such range is 0.05 eV wide. Within that stretch it comes nearest at 1.79 eV, where ε is −4.5 + 43i across c and 4.2 + 40i along c.", "The remaining notes are on the crystal's structure and ground state.", "Learned potentials relaxed some other structures of this formula and put them higher, and DFT didn't calculate them, so one may still be lower.", "DFT often gives a metal weak moments, outside its 4f shells, that the real one lacks, so this one's may not be real."]}, "run_times": {"this_property": ["Our DFT code, r²SCAN single point with independent-particle optics (12 atoms, 600 k-points, 121 empty bands, spin-polarised): 28 min on 16 vCPUs (AMD EPYC)."]}}